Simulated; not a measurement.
{"title": "On bare amorphous Al₂O₃, one Al atom takes 2 HCOO", "sort": "removal by an acid", "process": "A model of a step in thermal atomic layer etching. Materials and reagents are varied systematically, so this pair needn't be a known or workable etch.", "surface": "bare amorphous Al₂O₃. The reacting atom is one of the top Al atoms, chosen for its low coordination. It starts with 3 O as neighbours.", "notation": "Each energy is that of its equation's right side less the left, so it's negative where energy is released. What isn't in square brackets is a gas.", "series": [{"series": "On oxides, a metal atom takes 2 HCOO", "what_changes": "the surface", "here": "bare amorphous Al₂O₃"}, {"series": "On bare amorphous Al₂O₃, one Al atom takes 2 of an anionic ligand", "what_changes": "the ligand", "here": "HCOO"}, {"series": "On bare amorphous Al₂O₃, one Al atom takes one HCOO after another", "what_changes": "their number", "here": 2}], "method": {"slab": "The slab was cut from a glass that the learned potential PET-MAD-S 1.6 quenched from the melt, and that r²SCAN+rVV10 relaxed to zero stress. Its lower part is held, and carries three split water molecules. That potential placed the water, and annealed the slab, and r²SCAN+rVV10 then chose among several forms. For this record DFT relaxed all but the 52 held atoms of the slab's 99 (Al₃₆H₆O₅₇), in a periodic cell of 10.36 by 10.70 Å at 90° (1.11 nm²) that is 30 Å high.", "dft": "Plane-wave PAW DFT in our DFT code, with a cutoff of 570 eV (around which the plane waves fade out), the Γ point alone, Gaussian smearing of 0.02 eV and a dipole correction. Each gas is one molecule in a box, at the same cutoff. Structures were converged on r²SCAN+rVV10's own forces, to 0.03 eV/Å unless a doubt says otherwise, by our optimiser, in which a learned potential only chooses the next point. Each energy is then a single point with a search for lower electronic states, magnetic ones included. The values in HSE06-D3(BJ), rev-vdW-DF2, RPBE and ωB97M-V are such single points on r²SCAN+rVV10's structures, and not those methods' own minima or saddles. RPBE has no dispersion term, so can put a state that dispersion binds, as it does a large adsorbed molecule, far too high. VASP 6.6.1 repeated r²SCAN+rVV10's single points, with its own PAW datasets and a cutoff of 600 eV.", "search": "Each changed surface was searched with the potential PET-MAD-S 1.6, learned from r²SCAN without spin, with D3(BJ) added, in 432 to 864 relaxations from random starts, short hot dynamics, ligands placed anew, hops of anions and hops of protons. Only forms in which every ligand is whole and bonded to the reacting atom, and no other metal atom has moved by over 1.6 Å, were counted. Those counts include a deeper search, from new starts and with more moves of anions, for the surface with 1 HCOO on its Al atom and 1 H on its O atoms and the surface with 2 HCOO on its Al atom and 2 H on its O atoms. For the surface with 2 HCOO on its Al atom and 2 H on its O atoms, DFT also relaxed a form that was found from another start. Molecules' shapes and spins were searched with the learned potential OrbMol-v2. DFT relaxed the lowest one or few of each, and its own lowest is given. A lower form may exist."}, "known_errors": ["This sort missed our check against whether acetylacetone etches oxide powders continuously, a little or not at all, which tests only an order. Over 9 cases, the energy of an atom's whole removal from one flat face in r²SCAN+rVV10 put 7 of 20 like pairs (35%) in the measured order, where the mark was 75% and chance gives 50%. So these energies alone don't tell which oxides an acid etches. No other acid was tested. Split afterwards, 4 of 6 pairs of one valence were right, but only 3 of the other 14. The likely reason is that these energies lack the entropy of the gas that is used up, and so favour a metal that takes more ligands.", "A search with twice the effort and another seed led DFT to a form of one of the changed surfaces over 0.1 eV lower in 11 of 46 repeated cases (by up to 1.33 eV). Those repeats were made without any deeper search. On halides, slabs with 1.5 to 2.1 times the atoms changed 12 cases' energies by 0.076 eV on average (2.1% of their mean size), and by at most 0.22. VASP, on the same structures and where it found the same total moments, changed 26 cases' energies by 0.035 eV on average (1.3% of their mean size), and by at most 0.18. A finer k-mesh changed 24 cases' energies by 0.007 eV on average (0.2% of their mean size), and by at most 0.08.", "With two or more ligands on the atom, one search alone can miss a far lower form. ", "Molecules and crystals passed our check of the changes between like cases, against measured or tabulated enthalpies, which include the vibrations that these energies lack. r²SCAN+rVV10's mean errors, with their shares of the enthalpies' mean size, were 0.17 eV (5%) for 19 sublimations of halides, 0.10 eV (9%) for 13 gaseous dimers and adducts, 0.31 eV (33%) for 9 gas reactions that each exchange two to four F for Cl (half of it from InF₃ alone) and 0.33 eV (35%) for 4 reactions that form gaseous acetylacetonates. In the first two groups its values mostly lie above the enthalpies. On r²SCAN+rVV10's structures the four shares were 4, 8, 50 and 52% in HSE06-D3(BJ); 11, 10, 39 and 46% in rev-vdW-DF2; 43, 42, 41 and 53% in RPBE; 4, 5, 35 and 24% in ωB97M-V.", "Energies are electronic ones, extrapolated to no smearing, with no zero-point, thermal or entropy terms and no spin–orbit coupling. They hold for this slab and coverage, and the slab's size wasn't varied for this case.", "These are differences between minima. No barrier was calculated, nor any decomposition of the ligands, and each gas is the one written molecule, though some would condense or form larger ones."], "doubts": ["This is one patch of 1.1 nm² of one glass, whose sites differ from each other and from other patches'."], "values": [{"quantity": "energy to take up the last ligand from its acid", "definition": "[the surface with 1 HCOO on its Al atom and 1 H on its O atoms] + HCOOH → [the surface with 2 HCOO on its Al atom and 2 H on its O atoms]", "eV": {"r²SCAN+rVV10": -3.07, "HSE06-D3(BJ)": -2.88, "rev-vdW-DF2": -2.92, "RPBE": -2.37, "ωB97M-V": -3.08, "r²SCAN+rVV10 in VASP": -3.08}, "agreement": "The 4 methods with dispersion agree on the sign, and span 0.20 eV, or 7% of r²SCAN+rVV10's value. RPBE, without dispersion, has the same sign as r²SCAN+rVV10."}], "notes": ["With 2 HCOO, 1 proton lies under the surface, and no way there was calculated. So that state's energy isn't that of binding on top.", "With 2 HCOO, 1 of the surface's own O has changed site. That state's energy includes this, on which the methods can differ much."], "states": {"about": "All of these are r²SCAN+rVV10's, unless a key names another method. An atom's number is its place in the cell, and a bonded neighbour is any atom within about 1.3 times the sum of the covalent radii. A slab's gap and edges are those of the whole thin slab at its k-points, surface states and underside included, so they aren't the material's own. The dipole is the whole cell's, and is positive where its positive end is on top. Numbers differ from state to state. Positions are those of the reacting atom, its ligands and their bonded neighbours, or of the atoms around a vacancy, with the vacuum along +z.", "each": [{"state": "the starting surface", "formula": "Al₃₆H₆O₅₇", "bonded_neighbours_Å": {"Al88": "O71 1.67, O82 1.67, O61 1.76"}, "bonds_that_tie_it_to_the_surface_Å": {"Al88": [1.67, 1.67, 1.76]}, "bader_charges_e": {"Al88": 2.54}, "gap_eV": {"r²SCAN+rVV10": 4.33, "HSE06-D3(BJ)": 5.39}, "band_edges_from_the_vacuum_eV": {"r²SCAN+rVV10": {"highest_filled": -7.2, "lowest_empty": -2.87}, "HSE06-D3(BJ)": {"highest_filled": -8.03, "lowest_empty": -2.64}}, "dipole_e_Å": -0.65, "positions_Å": "O61 0.70 5.59 14.79; O71 -1.60 6.80 16.09; O82 1.18 8.15 15.52; Al88 -0.02 6.99 15.59"}, {"state": "the surface with 1 HCOO on its Al atom and 1 H on its O atoms", "formula": "Al₃₆CH₈O₅₉", "other_starts_relaxed_by_dft_lie_higher_by_eV": [0.0, 0.3, 0.39], "bonded_neighbours_Å": {"Al88": "O82 1.71, O61 1.75, O71 1.79, O102 1.81", "H104": "O71 0.96"}, "bonds_that_tie_it_to_the_surface_Å": {"Al88": [1.71, 1.75, 1.79]}, "ligands'_bonds_to_metal_atoms_Å": ["HCOO: O100–Al73 1.96, O102–Al88 1.81"], "rise_from_its_starting_place_Å": 0.13, "bader_charges_e": {"Al88": 2.58, "O100": -1.32, "O102": -1.38, "sum over the ligands": -0.89}, "gap_eV": {"r²SCAN+rVV10": 4.23, "HSE06-D3(BJ)": 5.26}, "dipole_e_Å": 0.2}, {"state": "the surface with 2 HCOO on its Al atom and 2 H on its O atoms", "formula": "Al₃₆C₂H₁₀O₆₁", "other_starts_relaxed_by_dft_lie_higher_by_eV": [0.34, 1.48, 1.53, 1.59, 1.61], "bonded_neighbours_Å": {"Al88": "O82 1.77, O61 1.82, O108 1.83, O90 1.89, O102 1.90", "H100": "O61 0.96", "H101": "O69 0.96"}, "bonds_that_tie_it_to_the_surface_Å": {"Al88": [1.77, 1.82, 1.89]}, "ligands'_bonds_to_metal_atoms_Å": ["HCOO: O102–Al88 1.90, O104–Al73 1.82", "HCOO: O106–Al75 1.86, O108–Al88 1.83"], "rise_from_its_starting_place_Å": 0.74, "bader_charges_e": {"Al88": 2.6, "O102": -1.35, "O104": -1.38, "O106": -1.35, "O108": -1.37, "sum over the ligands": -1.77}, "gap_eV": {"r²SCAN+rVV10": 4.0, "HSE06-D3(BJ)": 5.31}, "band_edges_from_the_vacuum_eV": {"r²SCAN+rVV10": {"highest_filled": -5.87, "lowest_empty": -1.87}, "HSE06-D3(BJ)": {"highest_filled": -6.69, "lowest_empty": -1.37}}, "dipole_e_Å": 0.29, "positions_Å": "O61 -1.84 6.40 16.40; O69 4.41 3.25 12.46; Al73 2.94 8.31 14.65; Al75 -1.20 2.33 15.47; O82 0.66 5.36 14.85; Al88 -0.30 5.42 16.33; O90 -1.52 4.21 15.54; H100 -1.90 7.34 16.57; H101 4.66 2.61 11.78; O102 0.60 6.82 17.25; C103 1.25 7.78 16.80; O104 1.40 8.03 15.57; H105 1.72 8.46 17.53; O106 -0.50 2.23 17.19; C107 0.03 3.08 17.93; O108 0.19 4.31 17.71; H109 0.41 2.72 18.90"}, {"state": "HCOOH", "formula": "CH₂O₂", "bonded_neighbours_Å": {"H1": "O2 0.97"}, "bader_charges_e": {"H1": 0.59, "O4": -1.21}}]}, "run_times": ["r²SCAN+rVV10 relaxation in our DFT code, with the learned potential PET-MAD choosing the steps, 11 runs (99 to 109 atoms): 37 to 494 s each on 16 vCPUs (AMD EPYC, AMD EPYC 9755, Intel Xeon).", "r²SCAN+rVV10 single point in our DFT code, with a search for lower electronic states, 11 runs (99 to 109 atoms): 39 to 159 s each on 16 vCPUs (AMD EPYC, AMD EPYC 9755, Intel Xeon).", "search for low forms with the learned potential PET-MAD and D3(BJ), 6 runs (101 to 109 atoms): 723 to 5,812 s each on 16 vCPUs (AMD EPYC, Intel Xeon).", "search for low forms with the learned potential PET-MAD and D3(BJ), 2 runs (99 atoms): 2,168 to 2,262 s each on 32 vCPUs (AMD EPYC).", "rev-vdW-DF2 single point in our DFT code, with a search for lower electronic states, 3 runs (99 to 109 atoms): 41 to 67 s each on 16 vCPUs (AMD EPYC, AMD EPYC 9755).", "RPBE single point in our DFT code, with a search for lower electronic states, 3 runs (99 to 109 atoms): 33 to 51 s each on 16 vCPUs (AMD EPYC, AMD EPYC 9755, Intel Xeon).", "HSE06-D3(BJ) single point in our DFT code, with a search for lower electronic states, 2 runs (99 to 104 atoms): 11 to 18 s each on one H200.", "ωB97M-V single point in our DFT code, with a search for lower electronic states, 2 runs (99 to 104 atoms): 24 to 25 s each on one H200.", "HSE06-D3(BJ) single point in our DFT code, with a search for lower electronic states (109 atoms): 14 s on one H100.", "ωB97M-V single point in our DFT code, with a search for lower electronic states (109 atoms): 24 s on one H100.", "search for a molecule's low forms with the learned potential OrbMol-v2 (5 atoms): 11 s on 8 vCPUs (AMD EPYC).", "r²SCAN+rVV10 relaxation of a molecule in our DFT code, with the learned potential OrbMol-v2 choosing the steps (5 atoms): 16 s on 16 vCPUs (AMD EPYC).", "r²SCAN+rVV10 single point of a molecule in our DFT code, with a search for lower electronic states (5 atoms): 40 s on 8 vCPUs (AMD EPYC).", "rev-vdW-DF2 single point of a molecule in our DFT code, with a search for lower electronic states (5 atoms): 21 s on 8 vCPUs (AMD EPYC).", "RPBE single point of a molecule in our DFT code, with a search for lower electronic states (5 atoms): 13 s on 8 vCPUs (AMD EPYC).", "HSE06-D3(BJ) single point of a molecule in our DFT code, with a search for lower electronic states (5 atoms): 28 s on 8 vCPUs (AMD EPYC).", "ωB97M-V single point of a molecule in our DFT code, with a search for lower electronic states (5 atoms): 72 s on 8 vCPUs (AMD EPYC)."]}